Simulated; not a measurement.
{"formula": "Cs2Li2PuO6", "space_group": "R-3m", "property": "electric field gradients and quadrupole couplings", "method": {"name": "r²SCAN", "program": "dft", "known_error": "In our tests on 74 crystals, 83 quadrupole couplings of various elements lay typically 10% from the measured ones, and within 25% four times in five, though small ones can be far off."}, "notes": ["The gradients are for atoms at rest. Vzz is the tensor's principal value of largest size. A coupling is the size of eQVzz/h, for the isotope's tabulated quadrupole moment Q (Stone, IAEA, INDC(NDS)-0833, 2021).", "Spin–orbit coupling is left out, which can move the gradients at and beside Pu. In our tests it moved some heavy elements' by next to nothing, and Bi's in Bi₂Se₃ by over half.", "The remaining notes are on the crystal's structure and ground state.", "The ground state's two gaps alone don't show whether spin–orbit coupling has inverted the bands.", "Where empty 5f levels set the gap, that in r²SCAN can be far narrower than a hybrid functional's, and we haven't tested it against measurement.", "With spin–orbit coupling a gap in r²SCAN is usually too narrow, unless the bands are inverted, so it needn't be nearer the real one than the gap without."], "values": {"sites": {"Cs": {"Vzz_1e21_V_per_m2": 3.0, "asymmetry": 0.0, "isotope": "133Cs", "quadrupole_coupling_size_MHz": 0.249, "highest_NQR_line_MHz": 0.053}, "Li": {"Vzz_1e21_V_per_m2": 0.42, "asymmetry": 0.0, "Vzz_axis": "along c", "isotope": "7Li", "quadrupole_coupling_size_MHz": 0.404, "highest_NQR_line_MHz": 0.202}, "Pu": {"Vzz_1e21_V_per_m2": null}, "O": {"Vzz_1e21_V_per_m2": 5.29, "asymmetry": 0.04, "isotope": "17O", "quadrupole_coupling_size_MHz": 3.28, "highest_NQR_line_MHz": 0.983}}}, "structure": {"cell": {"a": 5.979, "c": 18.497}, "sites": [["Cs", "6c", 0, 0, 0.2161], ["Li", "6c", 0, 0, 0.394], ["Pu", "3a", 0, 0, 0], ["O", "18h", 0.1531, 0.8469, 0.0626]], "relaxed_in": "r²SCAN", "starting_structure": "a calculated one from the Alexandria database"}, "ground_state": {"method": "r²SCAN", "program": "dft", "energy_above_hull_meV_per_atom": 107, "magnetic_order": "none"}, "notes_on_the_results": {"notes": ["In 10²¹ V/m², Vzz comes out as −11.0 (asymmetry 0.00) at Pu. That isn't given as a value, since the f shell may be partly filled, and this calculation can't be relied on for which of its orbitals are filled."]}, "run_times": {"this_property": ["r²SCAN single point with electric field gradients (11 atoms, 200 k-points): 18 s on 4 vCPUs (Intel Xeon)."]}}